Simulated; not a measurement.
{"formula": "TlSbO3", "space_group": "P-31c", "property": "refractive index and optical absorption", "method": {"name": "r²SCAN+rVV10 by independent particles, moved to HSE06's gap, without excitons, local fields, phonons or spin–orbit coupling", "program": "dft", "known_error": "In our tests on 54 crystals with direct gaps over 1.2 eV, it missed the refractive index measured below the gap by 3% on average, while Abbe numbers were about a quarter too high, and absorption near the edge was often only half the measured."}, "notes": ["Local fields would lower the index and the absorption most for light polarised perpendicular to its layers. In our tests on four layered semiconductors, that index less the one within the layers was 0.2 to 0.6 too high, so a large birefringence may be half the real one, and a small one many times too small or of the wrong sign. If p, d or f levels of Tl and Sb form a band edge, spin–orbit coupling mixes them, which can brighten a weak or forbidden transition, though not one that parity forbids, and can shrink the spread between polarisations.", "The onsets share the error of HSE06's gap. In our tests on 31 oxides and halides of Zn, Cd, Ga, In, Ge, Sn or Sb, HSE06's gap was nearly always narrower than the measured one, by 0.55 eV on average.", "The remaining notes are on the crystal's structure and ground state.", "The gap in r²SCAN+rVV10 is typically 20 to 30% too narrow, by our tests."], "caution": "Some of these results are doubtful; see the notes after them.", "values": {"refractive_index_at_long_wavelengths": 2.07, "electronic_permittivity": 4.29, "refractive_index_at_589_nm": 2.16, "refractive_index_at_589_nm_by_polarisation": {"across c": 2.17, "along c": 2.13}, "birefringence_at_long_wavelengths": 0.039, "birefringence_at_589_nm": 0.045, "abbe_number": 16, "onset_of_direct_absorption_at_1_per_μm_eV": 3.51, "onset_above_band_gap_eV": 0.27, "onset_of_direct_absorption_at_10_per_μm_eV": 3.78, "direct_absorption_at_589_nm_per_μm": 0, "efficiency_of_an_ideal_solar_cell_0.5_μm_thick_by_direct_absorption_percent": 1.1}, "structure": {"cell": {"a": 5.322, "c": 14.044}, "sites": [["Tl", "4f", "1/3", "2/3", 0.5628], ["Sb", "2a", 0, 0, 0.25], ["Sb", "2c", "1/3", "2/3", 0.25], ["O", "12i", 0.0477, 0.3333, 0.1711]], "relaxed_in": "r²SCAN+rVV10", "starting_structure": "a calculated one from the Open Quantum Materials Database"}, "ground_state": {"method": "r²SCAN+rVV10", "program": "dft", "energy_above_hull_meV_per_atom": 0, "magnetic_order": "none"}, "notes_on_the_results": {"notes": ["Every transition is moved up by 0.53 eV, which makes the least direct gap 3.28 eV, as in HSE06. The band gap in HSE06 is 3.24 eV, and without phonons nothing is absorbed between the two.", "The transition across r²SCAN+rVV10's least direct gap, at Γ, is forbidden or nearly so: its Kane energy 2|p|²/m is under 0.01 eV. The first transition at that point whose mean Kane energy is 1 eV or more lies 0.20 eV higher.", "Some polarisation reaches 1 per μm at 3.47 eV, and at 3.69 eV all of them do, a spread of 0.22 eV. By axis, it is first reached at 3.69 eV across c and 3.47 eV along c.", "Up to 10 eV, the mean ε₂, smoothed by 0.1 eV, has peaks of 6.3 at 5.2 eV, 4.8 at 6.6 eV and 2.9 at 8.6 eV.", "Spin–orbit coupling, which is left out, narrows the least direct gap by 0.06 eV, and may move the onsets by as much."]}, "run_times": {"this_property": ["HSE06 single point with band energies (20 atoms, 48 k-points, bands at 3 k-points): 43 s on 16 vCPUs (AMD EPYC).", "r²SCAN+rVV10 single point with independent-particle optics (20 atoms, 54 k-points, 162 bands, k·p interpolation between the k-points): 54 s on 4 vCPUs (AMD EPYC).", "r²SCAN+rVV10 single point with independent-particle optics (20 atoms, 54 k-points, 1 k-point for the optics, 35 empty bands): 30 s on 4 vCPUs (AMD EPYC).", "Together these used 17 vCPU-minutes."]}}